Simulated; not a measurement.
{"formula": "Zr6OS", "space_group": "R-3", "property": "plasma frequency and Fermi velocity", "method": {"name": "r²SCAN", "program": "The DFT code and BoltzTraP2 26.3.1", "known_error": "In our tests on 28 metals, its plasma frequencies missed the measured ones by 13% in the median and were mostly too high, most of all in the magnets Fe and FeSn, at 1.7 and 2.6 times the measured."}, "notes": ["BoltzTraP2 interpolated the bands from 1948 irreducible k-points. The sums over the Fermi surface are at 300 K, without spin–orbit coupling. The plasma frequency is Drude's, unscreened. All electrons are taken to have one mean free path λ, which isn't calculated. Correlations that make electrons heavier are left out."], "values": {"plasma_frequency_eV": 2.19, "rms_fermi_velocity_1e5_m_per_s": 2.89, "resistivity_times_mean_free_path_1e-16_ohm_m2": 31.2, "lowest_plasma_frequency_eV": 2.1, "highest_plasma_frequency_eV": 2.36, "resistivity_times_mean_free_path_along_best_axis_1e-16_ohm_m2": 24.8, "resistivity_times_mean_free_path_along_worst_axis_1e-16_ohm_m2": 35.9}, "structure": {"cell": {"a": 5.797, "c": 16.394}, "sites": [["Zr", "18f", 0.0045, 0.3462, 0.5897], ["O", "3a", 0, 0, 0], ["S", "3b", 0, 0, 0.5]], "relaxed_in": "r²SCAN", "starting_structure": "a calculated one from the Alexandria database"}, "ground_state": {"method": "r²SCAN", "program": "dft", "energy_above_hull_meV_per_atom": 56, "magnetic_order": "none"}, "notes_on_the_results": {"notes": ["The plasma frequency is 2.10 eV in the ab plane and 2.36 along c, with a root mean square of 2.19. On their own k-mesh, these sums have 0.44 states per eV and atom at the Fermi level.", "The resistivity times λ is 35.9 × 10⁻¹⁶ Ω m² in the ab plane and 24.8 along c, with a harmonic mean of 31.2."]}, "run_times": {"this_property": ["r²SCAN single point with band energies (8 atoms, 320 k-points, bands at 78 k-points): 15 s on 4 vCPUs (AMD EPYC).", "r²SCAN single point with band energies, 6 runs (8 atoms, 320 k-points): from 11 s (bands at 266 k-points) to 31 s (bands at 1,948 k-points) on 16 vCPUs (AMD EPYC), summing to 98 s.", "BoltzTraP2, band interpolation and Boltzmann transport, 4 runs (8 atoms, 6 bands): from 4 s (78 irreducible k-points) to 22 s (1,948 irreducible k-points) on 4 vCPUs (AMD EPYC), summing to 34 s.", "Together these used 29 vCPU-minutes."]}}